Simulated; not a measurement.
{"formula": "CsIn5S8", "space_group": "C2/m", "property": "quasiparticle band gap", "method": {"name": "G₀W₀ from r²SCAN, without phonons or spin–orbit coupling, but for the values that name the coupling", "program": "dft", "known_error": "In our tests on 16 semiconductors with heavy atoms, none an oxide, G₀W₀ from r²SCAN missed the measured band gap by 0.2 eV on average without spin–orbit coupling, and by 0.13 with it."}, "notes": ["For the gap with spin–orbit coupling, each band edge is moved as the coupling moves it in r²SCAN.", "The DFT code gives the quasiparticle levels, and our own scripts extrapolate them in plane waves and k-points and interpolate them onto a denser mesh of k-points.", "Coordinates of k are in the reciprocal axes of the conventional cell."], "structure": {"cell": {"a": 19.189, "b": 3.889, "c": 9.392, "beta": 102.54}, "sites": [["Cs", "2a", 0, 0, 0], ["In", "2d", 0, 0.5, 0.5], ["In", "4i", 0.151, 0, 0.4343], ["In", "4i", 0.2097, 0, 0.84], ["S", "4i", 0.0819, 0, 0.6376], ["S", "4i", 0.2642, 0, 0.3472], ["S", "4i", 0.3331, 0, 0.0174], ["S", "4i", 0.4215, 0, 0.6942]], "relaxed_in": "r²SCAN", "starting_structure": "a calculated one from the Materials Project"}, "values": {"band_gap_eV": 2.51, "gap_type": "indirect", "valence_top_at": "near k = (0.86, 0.25, −0.06)", "conduction_bottom_at": "Γ", "least_direct_gap_eV": 2.57, "least_direct_gap_at": "Γ", "numerical_error_eV": 0.05, "quasiparticle_weight_at_valence_top": 0.76, "quasiparticle_weight_at_conduction_bottom": 0.8, "gap_between_the_same_states_in_r²SCAN_eV": 1.91, "gap_between_the_same_states_with_bare_exchange_eV": 8.0, "band_gap_with_spin_orbit_eV": 2.51, "valence_top_with_spin_orbit_at": "near k = (1, 0.26, 0)", "least_direct_gap_with_spin_orbit_eV": 2.57}, "ground_state": {"method": "r²SCAN", "program": "dft", "energy_above_hull_meV_per_atom": 1, "band_gap_eV": 1.91, "magnetic_order": "none"}, "notes_on_the_results": {"notes": ["On 24 k-points, with the screening and the empty bands cut off at 100 eV, G₀W₀'s gap is an unconverged 2.46 eV. Extrapolating the mesh, from 10 and 24 points, changes that by 0.00 eV. Extrapolating the basis, by runs with harder PAW files and cutoffs of up to 260 eV on a coarser mesh, and by a remainder that is fitted to higher cutoffs in small cells, changes it by +0.05 eV. An edge lies between the mesh's points, where the correction is interpolated. The numerical error is about ±0.05 eV, mostly from the basis.", "Spin–orbit coupling changes r²SCAN's gap by under 0.02 eV."]}, "run_times": {"this_property": ["G₀W₀@r²SCAN quasiparticle energies with their ground state, 3 runs (14 atoms): from 26 s (4 k-points, 838 bands, 100 eV screening cutoff) to 1.8 min (4 k-points, 917 bands, 105 eV screening cutoff) on 4 vCPUs (Intel Xeon), summing to 3.4 min.", "G₀W₀@r²SCAN quasiparticle energies with their ground state, 2 runs (14 atoms): 20 s (24 k-points, 838 bands, 100 eV screening cutoff) and 54 s (4 k-points, 1,727 bands, 165 eV screening cutoff) on 16 vCPUs.", "G₀W₀@r²SCAN quasiparticle energies with their ground state (14 atoms, 4 k-points, 3,338 bands, 260 eV screening cutoff): 1.9 min on 60 vCPUs (Intel Xeon).", "r²SCAN single point with band energies, 2 runs (14 atoms, 24 k-points): 11 s (bands at 2 k-points) and 13 s (bands at 10 k-points) on 4 vCPUs (Intel Xeon).", "r²SCAN+SOC single point with band energies (14 atoms, 24 k-points, with a search for the band edges over many further k-points): 19 s on 16 vCPUs (Intel Xeon).", "Together these used 2.6 vCPU-hours."]}}